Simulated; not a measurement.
{"formula": "La4FeCl5", "space_group": "C2/m", "property": "relaxed structure and formation energy", "method": {"name": "r²SCAN+rVV10", "program": "dft"}, "notes": ["A learned potential took the relaxation's first steps, and DFT finished it. No distortion of lower symmetry was looked for, except any that an order of spins or orbitals brings, so the crystal may be unstable against one.", "The hull is built from a list of measured and predicted phases of these elements, in the same method. Most of those were relaxed by a learned potential and then loosely by DFT, which in a few left the potential's cell as it was.", "In our tests the cohesive energies of 22 transition metals missed by 0.4 eV per atom on average, and a compound carries its elements' errors in proportion.", "The states at the Fermi level are averaged over about 0.1 eV.", "A label such as La1 counts that element's sites, in the structure's order.", "Without a U, r²SCAN+rVV10 can turn an insulating oxide or halide with moments into a metal.", "r²SCAN+rVV10 can give a metal moments that are too large, or that the real one lacks, and can choose the wrong order.", "r²SCAN puts the magnetic metals Cr, Fe and Co too low in energy beside many of their compounds, so this crystal's energy above the hull may be too high."], "caution": "Some of these results are doubtful; see the notes after them.", "values": {"formation_energy_eV_per_atom": -1.894, "energy_above_hull_meV_per_atom": 48, "cohesive_energy_eV_per_atom": 4.73, "band_gap_eV": 0.0, "states_at_fermi_level_per_eV_per_atom": 0.13, "unenhanced_sommerfeld_coefficient_mJ_per_K2_per_mol_of_atoms": 0.31, "density_g_per_cm3": 5.07, "volume_Å3_per_atom": 25.84, "magnetic_order": "ferromagnetic", "kind_of_order_is_decided_in_this_method": false, "net_moment_μB_per_formula_unit": 0.87, "dimensions_of_bonding": 3, "is_polar": false, "nearest_neighbours_Å": {"La–Fe": 2.37, "La–Cl": 2.9}, "neighbours": {"La1": "1 Fe at 2.37 Å, 5 Cl (2 at 2.90, 2 at 2.95 and 1 at 3.05 Å) and 4 La (2 at 3.96 and 2 at 4.00 Å)", "La2": "6 Cl at 2.95 to 3.34 Å, 2 Fe at 3.20 Å and 4 La (2 at 3.96 and 2 at 4.00 Å) [1 more Cl at 3.97 Å]", "Fe": "6 La (2 at 2.37 and 4 at 3.20 Å, the nearest two 180° apart) [octahedron, uneven bonds, angles 81 to 99°]", "Cl1": "4 La at 3.17 Å", "Cl2": "5 La (2 at 2.95, 1 at 3.12 and 2 at 3.34 Å)", "Cl3": "4 La (2 at 2.90, 1 at 2.95 and 1 at 3.05 Å)"}, "lowest_mixture_of_other_formulas": [{"formula": "LaCl", "space_group": "P6_3/mmc", "share_of_atoms": 0.7, "formation_energy_eV_per_atom": -1.954, "structure_is_by_analogy": true}, {"formula": "LaCl3", "space_group": "P6_3/m", "share_of_atoms": 0.2, "formation_energy_eV_per_atom": -2.871, "structure_is_from": "the Materials Project"}, {"formula": "Fe", "share_of_atoms": 0.1}], "energy_above_that_mixture_meV_per_atom": 48}, "structure": {"cell": {"a": 17.123, "b": 4.165, "c": 8.933, "beta": 125.78}, "sites": [["La", "4i", 0.159, 0, 0.083], ["La", "4i", 0.4345, 0, 0.6739], ["Fe", "2a", 0, 0, 0], ["Cl", "2c", 0, 0, 0.5], ["Cl", "4i", 0.2401, 0, 0.63], ["Cl", "4i", 0.3579, 0, 0.1604]], "relaxed_in": "r²SCAN+rVV10", "before_relaxation": {"source": "a calculated one from the Alexandria database", "space_group": "C2/m", "cell": {"a": 17.878, "b": 4.274, "c": 8.935, "beta": 107.83}, "sites": [["La", "4i", 0.1429, 0, 0.0784], ["La", "4i", 0.4941, 0, 0.7586], ["Fe", "2a", 0, 0, 0], ["Cl", "2c", 0, 0, 0.5], ["Cl", "4i", 0.327, 0, 0.6842], ["Cl", "4i", 0.334, 0, 0.1383]]}}, "notes_on_the_results": {"notes": ["The crystal's relaxation moved far from the starting structure.", "Through its 5 Cl, La1 shares edges with 5 La, and corners with 7 La (La–Cl–La 81 to 167°). Through its 6 Cl, La2 shares edges with 6 La, and corners with 9 La (La–Cl–La 81 to 180°). That count leaves out Fe.", "The formation energy is relative to double hcp La, ferromagnetic bcc Fe and Cl₂ molecules.", "Another structure of this formula, one from Alexandria in space group C2/m too, lies 1 meV per atom above the crystal, which counts as a tie, and has nearly the same volume.", "The magnetic order is undecided, since the lowest states are too close to rank with confidence.", "It has no gap, as the valence and conduction bands overlap, by at least 0.39 eV."], "on_the_method": {"known_error": "On compounds with a large volume per atom in our tests, it missed measured formation enthalpies by 0.06 eV per atom and volumes by 1.7% on average. Its competing phases and elements may have used any of our builds. Put on one zero, their energies agreed within 0.13 meV per atom in nine of ten, but about one magnetic run in fifty ended in another state."}}, "run_times": {"relaxation_and_ground_state": ["The learned potential PET-OMat, first guess at the structure, which DFT may not use (10 atoms): 10 s on 4 vCPUs (Intel Xeon).", "r²SCAN+rVV10 single point, 3 runs (10 atoms): from 24 s (96 k-points, light settings) to 36 s (36 k-points, spin-polarised) on 4 vCPUs (Intel Xeon), summing to 89 s.", "r²SCAN+rVV10 single point, 20 runs (spin-polarised): from 8 s (20 atoms, 32 k-points, light settings) to 66 s (20 atoms, 216 k-points) on 16 vCPUs, summing to 8.3 min.", "r²SCAN+rVV10 relaxation, 3 runs (10 atoms, spin-polarised): from 25 s (144 k-points, 2 steps) to 97 s (80 k-points, 17 steps) on 16 vCPUs (Intel Xeon), summing to 3.6 min.", "r²SCAN+rVV10 single point with band energies, 4 runs (10 atoms, 432 k-points, spin-polarised): from 20 s (bands at 15 k-points) to 53 s (bands at 28 k-points) on 16 vCPUs, summing to 2.2 min.", "Together these used 3.9 vCPU-hours."]}}